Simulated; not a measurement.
{"material": "amorphous Ga₁₁Sb₇Se₈₂", "family": "selector and phase-change alloys", "design": {"base": "Se", "second": "Sb", "second_percent": 7, "third": "Ga", "third_percent": 11, "fourth": null, "fourth_percent": 0}, "nominal_atomic_percent": {"Ga": 11.0, "Sb": 7.0, "Se": 82.0}, "method": "One cell of this glass. A learned potential (a NEP) made a melt of about 100 atoms at 1400 K. The DFT code then cooled it on r²SCAN+rVV10's own forces, from 1200 to 300 K at 14 K/ps under 0.3 GPa, at Γ, with large-core PAW datasets, a cutoff of 300 eV, a smearing of 0.15 eV, steps of 10 fs and a loose convergence of the electrons. It then relaxed the atoms and the volume at 0 K, with its usual datasets. One cell's values scatter about the glass's. The load was chosen to bring six trial glasses near their measured densities when a learned potential cooled them. So fast a quench leaves more disorder than a real glass has, and the composition may really crystallise or unmix. The DFT code calculated the cells in r²SCAN+rVV10 at Γ, without spin. A cell counts as relaxed if no force is over 0.15 eV/Å. A learned potential proposes how the ions follow a strain or a field, and directions in which it slides are pinned. That can leave one cell's modulus a fifth too high. The moduli are Voigt's averages, an upper bound. Neighbours are counted within 0.4 Å of the sum of their covalent radii but not across four-membered rings, and their means are over the atoms. The mean bond length averages each kind of bond's median. The formation energy is from the elements' crystals, in the same build and at the same cutoff but on their own k-meshes, with no correction. The electrons' responses are plain r²SCAN's. ε∞ and the Born charges are by perturbation theory, on a shifted 2×2×2 mesh. The spectrum is the DFT code's, of independent electrons on a 2×2×2 mesh, with the empty bands raised by HSE06's shift. Tauc's line is fitted where α is 100,000 to 400,000 per cm. The index is at 1550 nm, from that spectrum alone. The index leaves out the defects' absorption, below the Tauc gap or under 0.25 eV in r²SCAN. From that cut up to the foot of the range of Tauc's fit, or to 0.2 eV above the cut if that is higher, ε₂ is capped by a curve of Tauc's form, (1 − cut/E)², which is scaled to meet the spectrum there, so that ε₂ falls to zero with no step. That shape is a choice. The cut, and the share of ε₂ that the cap keeps, are the whole glass's. A nearly gapless cell's index can be a fifth from the others'.", "check_against_measurements": "None of these values has been checked against measurements.", "atoms_in_the_cell": {"Ga": 11, "Sb": 7, "Se": 82}, "density_g_per_cm3": 4.593, "youngs_modulus_gpa": null, "mean_coordination": 2.44, "mean_bond_length_angstrom": 2.435, "formation_energy_ev_per_atom": -0.133, "static_dielectric_constant": 12.394, "refractive_index": 2.788, "tauc_gap_ev": 1.425, "bulk_modulus_gpa": null, "shear_modulus_gpa": null, "electronic_dielectric_constant": 8.165, "hse06_gap_between_levels_at_gamma_ev": 1.049, "failures": [], "structure_relaxed_by_dft": {"cubic_cell_side_angstrom": 14.304, "positions_angstrom": {"Ga": [[9.82, 6.318, 11.614], [0.953, 12.45, 4.02], [0.224, 9.249, 2.62], [4.46, 6.054, 12.655], [2.609, 9.038, 10.631], [6.572, 3.538, 8.194], [13.272, 12.712, 1.179], [2.075, 3.264, 12.561], [10.48, 5.825, 0.389], [3.375, 2.388, 9.546], [4.087, 12.934, 8.713]], "Sb": [[9.659, 12.826, 6.939], [2.18, 11.59, 13.49], [4.382, 13.557, 4.405], [11.105, 8.616, 8.145], [0.187, 4.737, 9.09], [7.618, 3.003, 2.124], [13.124, 6.86, 12.598]], "Se": [[5.868, 12.09, 7.356], [6.418, 8.82, 6.23], [5.518, 14.283, 1.587], [10.236, 2.747, 2.164], [1.075, 5.249, 11.537], [6.086, 9.933, 11.622], [7.606, 1.165, 12.981], [1.255, 5.404, 2.722], [2.475, 7.502, 5.389], [12.903, 1.711, 13.83], [2.482, 5.151, 4.718], [10.384, 4.491, 3.731], [1.743, 1.637, 3.408], [2.158, 1.313, 11.249], [1.194, 8.023, 8.951], [5.175, 4.834, 6.677], [10.995, 8.128, 5.591], [12.816, 10.607, 7.992], [3.057, 7.332, 7.614], [1.222, 10.894, 11.231], [8.096, 9.493, 4.662], [6.547, 10.891, 1.633], [9.934, 10.742, 10.563], [4.686, 5.899, 10.267], [9.637, 11.663, 13.982], [12.955, 2.673, 9.722], [7.403, 3.469, 13.301], [12.027, 11.997, 6.287], [1.937, 12.288, 7.844], [10.857, 12.151, 1.718], [13.406, 13.743, 3.279], [7.817, 0.432, 2.023], [5.387, 3.592, 10.353], [4.835, 9.163, 9.764], [6.708, 12.098, 10.948], [5.919, 7.35, 1.656], [4.294, 0.965, 7.724], [11.475, 12.501, 10.103], [3.477, 9.428, 14.233], [13.724, 0.916, 8.406], [9.008, 10.19, 8.449], [6.887, 5.03, 5.034], [11.083, 10.193, 3.151], [10.993, 2.049, 6.057], [12.77, 5.131, 0.214], [9.511, 1.477, 9.951], [8.847, 4.271, 8.238], [3.894, 4.095, 13.863], [11.887, 5.81, 10.573], [0.673, 2.729, 0.265], [4.607, 13.209, 11.049], [1.86, 7.569, 1.9], [2.188, 3.659, 7.936], [4.011, 1.87, 3.983], [7.405, 2.749, 4.756], [7.273, 0.921, 10.622], [8.307, 11.813, 4.838], [0.639, 10.231, 4.719], [2.872, 12.597, 2.536], [10.048, 0.225, 4.911], [13.261, 5.18, 5.762], [4.776, 10.463, 6.038], [5.692, 12.484, 0.102], [13.48, 13.812, 13.367], [8.464, 6.583, 8.274], [6.655, 1.168, 7.657], [5.218, 5.711, 3.088], [8.237, 9.938, 0.283], [13.306, 1.68, 6.212], [1.997, 13.705, 5.919], [1.88, 0.863, 1.176], [6.542, 6.795, 13.711], [9.275, 6.169, 2.438], [10.714, 0.055, 11.345], [12.282, 8.446, 2.214], [10.542, 7.853, 13.355], [13.278, 7.527, 5.919], [2.574, 7.741, 12.793], [7.966, 7.18, 10.501], [9.691, 4.194, 12.964], [13.075, 4.975, 3.44], [0.029, 10.635, 0.512]]}}, "notes_on_the_results": {"why_null": "Values of youngs_modulus_gpa, bulk_modulus_gpa and shear_modulus_gpa that aren't known to be sound are left out."}, "run_times": ["melt and quench on a learned NEP in LAMMPS, and an anneal on PET-MAD-S 1.6, of which only 4 hot melts are used here, 6 runs (100 atoms): 1,021 to 1,229 s each on 4 vCPUs (AMD EPYC).", "r²SCAN+rVV10 dynamics in the DFT code, for one of a quench's four stages, 16 runs (100 atoms): 197 to 403 s each on one H100.", "r²SCAN+rVV10 relaxation, 4 runs (100 atoms): 180 to 300 s each on 8 vCPUs (Intel Xeon).", "r²SCAN optical spectrum and HSE06 levels in the DFT code, 4 runs (100 atoms): 99 to 440 s each on 16 vCPUs (AMD EPYC, Intel Xeon).", "r²SCAN+rVV10 elastic constants in the DFT code, with the ions' moves proposed by the learned potential PET-MAD-S 1.6, 4 runs (100 atoms): 261 to 904 s each on 16 vCPUs (AMD EPYC, Intel Xeon).", "r²SCAN response to a field in the DFT code, 4 runs (100 atoms): 21 to 37 s each on one H100.", "r²SCAN+rVV10 force constants in the DFT code, along moves proposed by the learned potential PET-MAD-S 1.6, 4 runs (100 atoms): 124 to 482 s each on 16 vCPUs (AMD EPYC, Intel Xeon)."]}